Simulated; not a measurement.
{"formula": "LaAl2", "space_group": "Fd-3m", "property": "the elastic constants, and the bulk, shear and Young's moduli, in HSE06+D3", "method": {"name": "small strains in HSE06, starting from the crystal as relaxed in HSE06+D3", "program": "dft", "run_in": "HSE06+D3", "as_run": ["The DFT code strained the relaxed crystal in HSE06+D3. Its stresses are corrected for a coarse k-mesh by runs of r²SCAN+rVV10. r²SCAN has next to no gap there, so that correction is rough."], "in_general": "The crystal is relaxed in HSE06, with D3 dispersion if its ground state is in HSE06+D3 or has layers, chains or molecules, and strained slightly along each independent direction, in its magnetic order. Each cell's atoms are relaxed on a coarse k-mesh, and r²SCAN's change of stress on a fine one corrects for that, except in magnetic, correlated or nearly gapless insulators. The moduli are Hill's means at 0 K. The DFT code relaxes the crystal and each strained cell's atoms, and gives the stresses. Our own scripts combine them and fit the constants.", "caveats": ["Those differ slightly, which adds to the error of any difference between the runs, and can by itself fail a check."]}, "caution": "Some of these results are doubtful; see the notes after them.", "structure": {"origin_choice": 2, "cell": {"a": 7.979}, "sites": [["La", "8a", 0.125, 0.125, 0.125], ["Al", "16d", 0.5, 0.5, 0.5]], "relaxed_in": "HSE06+D3", "starting_structure": "a calculated one from the Materials Project"}, "values": {"bulk_modulus_in_HSE06+D3_in_GPa": 79, "shear_modulus_in_HSE06+D3_in_GPa": 55, "Young's_modulus_in_HSE06+D3_in_GPa": 134}, "notes_on_the_results": {"notes": ["The DFT code strained the relaxed crystal in HSE06+D3. Its stresses are corrected for a coarse k-mesh by runs of r²SCAN+rVV10. r²SCAN has next to no gap there, so that correction is rough.", "Elastic constants in GPa (atoms relaxed under strains of about 2%): C₁₁ = 168, C₁₂ = 33.9, C₄₄ = 48.4.", "A polycrystal, by Hill's mean: bulk modulus 78.8 GPa, shear modulus 55.2 GPa, Young's modulus 134 GPa, Poisson's ratio 0.22.", "With 216 k-points on the coarse mesh in place of 125, the bulk and shear moduli are 78.8 and 55.9 GPa, and single strains' stiffnesses move by up to 4%.", "Held at the hybrid's lattice and not its own, and with its atoms relaxed, r²SCAN+rVV10 gives a bulk modulus of 85.8 GPa and a shear modulus of 53.8 GPa."], "on_the_method": {"caveats": ["With 216 k-points on the coarse mesh in place of 125, the bulk and shear moduli are 78.8 and 55.9 GPa, and single strains' stiffnesses move by up to 4%."]}}, "run_times": {"this_calculation": ["r²SCAN+rVV10 relaxation in a fixed cell for the elastic constants, 3 runs (6 atoms, 12×12×12 k-mesh): from 6 s (1 step) to 40 s (3 steps) on 16 vCPUs (Intel Xeon), summing to 73 s.", "HSE06+D3 relaxation in a fixed cell for the elastic constants, 2 runs (6 atoms, 5×5×5 k-mesh): 57 s (4 steps) and 74 s (3 steps) on 16 vCPUs (AMD EPYC).", "r²SCAN+rVV10 single point for the elastic constants, 4 runs (6 atoms): from 4 s (5×5×5 k-mesh) to 12 s (6×6×6 k-mesh) on 4 vCPUs (Intel Xeon), summing to 25 s.", "r²SCAN+rVV10 single point for the elastic constants, 2 runs (6 atoms, 12×12×12 k-mesh): 5 to 10 s each on 16 vCPUs (AMD EPYC).", "HSE06+D3 single point for the elastic constants, 2 runs (6 atoms, 6×6×6 k-mesh): 28 to 39 s each on 16 vCPUs.", "Together these used 78 vCPU-minutes."]}}